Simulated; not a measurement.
{"formula": "ScIr3Si7", "space_group": "R-3c", "property": "relaxed structure and formation energy", "method": {"name": "r²SCAN", "program": "dft", "known_error": "On alloys and other crystals with few anions or none in our tests, it missed measured formation enthalpies by 0.05 eV per atom and volumes by 1.5% on average. Its competing phases and elements may have used one too. Put on one zero, their energies agreed within 0.13 meV per atom in nine of ten, but about one magnetic run in fifty ended in another state."}, "notes": ["A learned potential took the relaxation's first steps, and DFT finished it. No distortion of lower symmetry was looked for, except any that an order of spins or orbitals brings, so the crystal may be unstable against one.", "The values with spin–orbit coupling rest on a further run, with no atom moved. All the others leave it out.", "The hull is built from a list of measured and predicted phases of these elements, in the same method. Most of those were relaxed by a learned potential and then loosely by DFT, which in a few left the potential's cell as it was.", "In our tests the cohesive energies of 22 transition metals missed by 0.4 eV per atom on average, and a compound carries its elements' errors in proportion.", "The states at the Fermi level are averaged over about 0.1 eV.", "A label such as Si1 counts that element's sites, in the structure's order.", "The formation energy is relative to hcp Sc (ferromagnetic in r²SCAN, unlike the real metal; the moments lower it by about 40 meV per atom), fcc Ir and diamond Si.", "Our list of phases has no other structure of this formula, so none was compared."], "values": {"formation_energy_eV_per_atom": -0.715, "energy_above_hull_meV_per_atom": 0, "cohesive_energy_eV_per_atom": 5.99, "band_gap_eV": 0.0, "states_at_fermi_level_per_eV_per_atom": 0.04, "unenhanced_sommerfeld_coefficient_mJ_per_K2_per_mol_of_atoms": 0.09, "density_g_per_cm3": 8.36, "volume_Å3_per_atom": 14.78, "magnetic_order": "none", "formation_energy_with_spin_orbit_eV_per_atom": -0.706, "band_gap_with_spin_orbit_eV": 0.0, "states_at_fermi_level_with_spin_orbit_per_eV_per_atom": 0.04, "dimensions_of_bonding": 3, "is_polar": false, "nearest_neighbours_Å": {"Ir–Si": 2.42, "Sc–Ir": 3.04}, "neighbours": {"Sc": "6 Ir at 3.04 Å and 12 Si (6 at 3.11 and 6 at 3.16 Å)", "Ir": "7 Si (2 at 2.42, 3 at 2.44 and 2 at 2.50 Å) and 2 Sc at 3.04 Å", "Si1": "3 Ir at 2.44 Å and 6 Si at 2.68 Å", "Si2": "3 Ir (1 at 2.42, 1 at 2.44 and 1 at 2.50 Å), 5 Si at 2.55 to 2.76 Å and 2 Sc at 3.11 and 3.16 Å"}, "lowest_mixture_of_other_formulas": [{"formula": "Ir3Si5", "space_group": "P2_1/c", "share_of_atoms": 0.533, "formation_energy_eV_per_atom": -0.666, "structure_is_from": "the Materials Project"}, {"formula": "Sc5Ir4Si10", "space_group": "P4/mbm", "share_of_atoms": 0.345, "formation_energy_eV_per_atom": -0.898, "structure_is_from": "the Materials Project"}, {"formula": "Si", "share_of_atoms": 0.121}], "energy_above_that_mixture_meV_per_atom": -49}, "measured": ["Measured at an unlisted temperature: a = 7.501 Å and c = 19.909 Å (Chabot et al., Acta Crystallographica B 37, 671, 1981; COD 2106277). The relaxed volume is 0.6% larger. In the measured cell, the relaxed fractional coordinates put every atom within 0.04 Å of its measured place.", "Measured: density 8.403 g/cm³ (from lattice constants, X-ray diffraction).", "Measured: volume 14.70 Å³/atom (diffraction)."], "structure": {"cell": {"a": 7.522, "c": 19.907}, "sites": [["Sc", "6b", 0, 0, 0], ["Ir", "18e", 0.3238, 0, 0.25], ["Si", "6a", 0, 0, 0.25], ["Si", "36f", 0.0119, 0.2011, 0.1376]], "relaxed_in": "r²SCAN", "before_relaxation": {"source": "a measured one from the Crystallography Open Database", "space_group": "R-3c", "cell": {"a": 7.501, "c": 19.909}, "sites": [["Sc", "6b", 0, 0, 0], ["Ir", "18e", 0.3234, 0, 0.25], ["Si", "6a", 0, 0, 0.25], ["Si", "36f", 0.0133, 0.2057, 0.1377]]}}, "notes_on_the_results": {"notes": ["The relaxed crystal is itself among the listed phases, one from the Materials Project, and the Materials Project or the COD lists a sample in its space group.", "No lower state came from starting with parallel spins.", "It has no gap, as the valence and conduction bands overlap, by at least 0.30 eV.", "With spin–orbit coupling it has no gap, as the valence and conduction bands overlap by at least 0.32 eV. Without it there is none, as they overlap by at least 0.30 eV. The two overlaps come from different k-points, so a change in them needn't all be the coupling's."]}, "run_times": {"relaxation_and_ground_state": ["The learned potential PET-MAD, first guess at the structure, which DFT may not use (22 atoms): 11 s on 4 vCPUs (AMD EPYC).", "r²SCAN single point, 2 runs (22 atoms): 12 s (3×3×3 k-mesh, spin-polarised) and 13 s (100 k-points, light settings) on 4 vCPUs (AMD EPYC).", "r²SCAN single point, 3 runs (22 atoms): from 8 s (100 k-points, spin-polarised, light settings) to 10 s (320 k-points) on 16 vCPUs (AMD EPYC), summing to 27 s.", "r²SCAN relaxation (22 atoms, 5×5×5 k-mesh, 4 steps): 6 s on 16 vCPUs (AMD EPYC).", "r²SCAN single point with band energies, 3 runs (22 atoms, 162 k-points): from 17 s (bands at 101 k-points) to 33 s (bands at 288 k-points) on 16 vCPUs, summing to 69 s.", "r²SCAN single point with density of states (22 atoms, 4×4×4 k-mesh, 8×8×8 k-mesh for the density of states): 10 s on 16 vCPUs (AMD EPYC).", "r²SCAN+SOC single point with density of states (22 atoms, 4×4×4 k-mesh, 8×8×8 k-mesh for the density of states): 38 s on 16 vCPUs (AMD EPYC).", "r²SCAN+SOC single point with band energies (22 atoms, 4×4×4 k-mesh, bands at 10 k-points): 13 s on 16 vCPUs (AMD EPYC).", "Together these used 46 vCPU-minutes."]}}